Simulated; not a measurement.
{"formula": "Cu2CdI4", "space_group": "P-42m", "property": "band gap", "method": {"name": "HSE06, without phonons or spin–orbit coupling, but for the values that name the coupling", "program": "dft", "known_error": "In our tests on 80 compounds of Cu or Ag, HSE06 missed the measured gap by 0.35 eV on average, and was usually too narrow."}, "notes": ["The change that spin–orbit coupling makes to the gap is from HSE06 made self-consistent with it.", "The remaining notes are on the crystal's structure and ground state.", "r²SCAN binds monovalent Cu in halides too weakly against divalent Cu and the metal, by 0.3 to 0.5 eV for each Cu atom in our tests against measurement. So it makes the real CuCl, CuBr and CuI unstable, and halides with less Cu too stable."], "values": {"band_gap_eV": 2.43, "gap_type": "direct", "valence_top_at": "Γ", "conduction_bottom_at": "Γ", "least_direct_gap_eV": 2.43, "band_gap_with_spin_orbit_eV": 2.2, "least_direct_gap_with_spin_orbit_eV": 2.2}, "structure": {"cell": {"a": 6.065, "c": 6.145}, "sites": [["Cu", "2e", 0.5, 0, 0], ["Cd", "1b", 0.5, 0.5, 0.5], ["I", "4n", 0.2325, 0.2325, 0.24]], "relaxed_in": "r²SCAN+rVV10", "starting_structure": "a calculated one from the Open Quantum Materials Database"}, "ground_state": {"method": "r²SCAN+rVV10", "program": "dft", "energy_above_hull_meV_per_atom": 32, "band_gap_eV": 1.54, "band_gap_with_spin_orbit_eV": 1.39, "magnetic_order": "none"}, "run_times": {"this_property": ["HSE06 single point with band energies (7 atoms, 54 k-points, bands at 4 k-points): 47 s on 16 vCPUs (Intel Xeon).", "HSE06 single point (7 atoms, 3×3×3 k-mesh): 12 s on 16 vCPUs (Intel Xeon).", "HSE06+SOC single point (7 atoms, 3×3×3 k-mesh): 1.8 min on 16 vCPUs (Intel Xeon).", "Together these used 44 vCPU-minutes."]}}